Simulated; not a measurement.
{"formula": "Ba2YS3", "space_group": "P-3m1", "property": "Bader charges", "method": {"name": "r²SCAN+rVV10, with Bader's analysis of the density", "program": "our DFT code", "known_error": "In our tests on over 100 crystals, our DFT code's and VASP's mean charges of an element differed by 0.01 e in the median, and by about 0.3 e at most, in perchlorates, where our DFT code's match a calculation with all the electrons."}, "notes": ["Sites are numbered by element in the order of the structure's list, and are given only where an element's atoms differ by 0.05 e or more.", "A Bader charge is not an oxidation state: in a salt it's usually smaller, and in an alloy it also counts how the atoms share the space.", "Our own script averages the atoms' charges, and gives any maximum of the density on a bond between two like atoms of a non-metal or metalloid to those atoms.", "Electrons between the atoms, as in an electride, count as an atom's unless the density has a maximum there."], "values": {"mean_charges_e": {"Ba": 1.34, "Y": 1.89, "S": -1.52}, "charges_of_unlike_sites_e": {"S1": -1.47, "S2": -1.55}, "mean_basin_volumes_Å3": {"Ba": 26.8, "Y": 16.2, "S": 32.1}}, "structure": {"cell": {"a": 4.206, "c": 10.838}, "sites": [["Ba", "2d", "1/3", "2/3", 0.3232], ["Y", "1a", 0, 0, 0], ["S", "1b", 0, 0, 0.5], ["S", "2d", "1/3", "2/3", 0.8656]], "relaxed_in": "r²SCAN+rVV10", "starting_structure": "a calculated one from the Open Quantum Materials Database"}, "ground_state": {"method": "r²SCAN+rVV10", "program": "our DFT code", "energy_above_hull_meV_per_atom": 35, "magnetic_order": "none"}, "run_times": {"this_property": ["Our DFT code, r²SCAN+rVV10 single point with Bader charges (6 atoms, 576 k-points): 27 s on 4 vCPUs (Intel Xeon)."]}}